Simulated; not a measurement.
{"formula": "Cr2(SO4)3", "space_group": "R-3", "property": "magnetic ordering temperature, exchange couplings and magnons", "method": {"name": "r²SCAN+U (U = 1 eV on Cr) fit to collinear orders' energies, with a classical Monte Carlo", "program": "The DFT code and UppASD 6.0.2", "known_error": "On oxides and fluorides with a U it was mostly too low, and came within a quarter of the measured ordering temperature for 7 of 9 in our first test but only 1 of 11 in a second, where it gave 0.1 to 2 times the measured one, and it was far too high for a ferromagnetic iodide."}, "notes": ["These values belong to the calculated collinear order, which may well not be the real one, and another order would have others.", "The couplings are from the energies of collinear orders, with the relaxed crystal held. 12 runs were made, in cells of up to 68 atoms. The k-meshes have 16 to 25 points.", "The model leaves out anisotropy, which can hold a collinear order against a small gain.", "The Curie–Weiss temperature is much rougher than an ordering temperature, and can have the wrong sign where couplings compete.", "A coupling's neighbours are the number of such pairs that an atom of its first site has, on average.", "With the same couplings, quantum spins S would have mean-field and Curie–Weiss temperatures (S + 1)/S times as large as these classical ones.", "With a U the couplings and magnons may still be too strong. Classical spins order too low, which can hide that in the temperature.", "An element's sites are numbered as they come in the structure.", "The remaining notes are on the crystal's structure and ground state.", "In our tests on oxides, the gap in r²SCAN with a U missed measured ones by 0.5 eV on average, and was about as often too wide as too narrow.", "r²SCAN+U can choose the wrong magnetic order, or give one to a crystal that really has none."], "caution": "Some of these results are doubtful; see the notes after them.", "values": {"neel_temperature_K": 14, "mean_field_temperature_K": 26, "curie_weiss_temperature_K": 7.3, "model_keeps_the_order": false, "magnon_bandwidth_meV": null, "mean_spins_with_what_they_induce_μB": {"Cr1": 3.0, "Cr2": 3.0}, "chief_couplings": [{"pair": "Cr1–Cr2", "distance_Å": 4.52, "neighbours": 1, "spins": "opposed", "J_meV": -3.04}, {"pair": "Cr1–Cr2", "distance_Å": 5.49, "neighbours": 3, "spins": "opposed", "J_meV": 0.29}, {"pair": "Cr1–Cr2", "distance_Å": 5.87, "neighbours": 3, "spins": "parallel", "J_meV": 0.86}, {"pair": "Cr1–Cr2", "distance_Å": 6.08, "neighbours": 3, "spins": "parallel", "J_meV": 0.52}, {"pair": "Cr2–Cr2", "distance_Å": 4.75, "neighbours": 3, "spins": "opposed", "J_meV": -0.64}, {"pair": "Cr1–Cr1", "distance_Å": 4.81, "neighbours": 3, "spins": "opposed", "J_meV": 0.58}]}, "measured": ["Measured: Curie-Weiss temperature 11 K (fit above 11 K)."], "structure": {"cell": {"a": 8.139, "c": 22.098}, "sites": [["Cr", "6c", 0, 0, 0.1439], ["Cr", "6c", 0, 0, 0.3484], ["S", "18f", 0.0023, 0.2907, 0.7493], ["O", "18f", 0.0086, 0.8022, 0.1926], ["O", "18f", 0.0373, 0.2071, 0.0889], ["O", "18f", 0.0865, 0.2268, 0.7018], ["O", "18f", 0.0869, 0.2293, 0.4]], "relaxed_in": "r²SCAN+U (U = 1 eV on Cr)", "starting_structure": "a measured one from the Crystallography Open Database"}, "ground_state": {"method": "r²SCAN+U", "program": "dft", "energy_above_hull_meV_per_atom": 0, "magnetic_order": "antiferromagnetic"}, "notes_on_the_results": {"notes": ["They are fitted to E = −Σ J e·e over pairs of unit vectors, so a positive J favours parallel spins. There are 7 couplings, out to 6.4 Å, which take in those of longer bonds. Of the couplings, 1 is too small to tell from none, and taken as none. The fit misses the energies by 0.01 meV per spin, where those energies span 6.6 meV per spin.", "All of one atom's couplings add up to: Cr1 +4.59, Cr2 +8.26 meV. In such a sum each counts as positive where it favours this order. In the model, parallel spins lie 2.3 meV per spin above this order, with the structure held.", "Cooled in UppASD, the model ends in a spiral or canted state, 0.03 meV per spin below this order. That gain is 0.9% of the cooled state's energy. In that state the Cr1–Cr2 pairs at 5.49 Å that are opposed in this order have a mean cosine of −0.32, and the Cr1–Cr2 pairs at 5.87 Å that are parallel in this order have a mean cosine of +0.78.", "In a classical Monte Carlo (UppASD) the cooled state orders at 14 K, against 26 K in mean field. That state isn't the collinear order that was calculated, but is nearly level with it and has no net moment either, so its temperatures are taken for the crystal's."]}, "run_times": {"this_property": ["r²SCAN+U single point, 12 runs (spin-polarised): from 8 s (34 atoms, 25 k-points) to 19 s (68 atoms, 16 k-points) on 16 vCPUs (AMD EPYC), summing to 2.6 min.", "UppASD, classical Heisenberg Monte Carlo temperature scan with the model's ground state (4 spins and 26 couplings per cell, supercells of some thousands of spins): 23 s on 16 vCPUs (AMD EPYC).", "Together these used 48 vCPU-minutes."]}}